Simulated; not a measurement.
{"formula": "Ba2Sn", "space_group": "Pnma", "property": "surface energy and band edges", "of": {"face": "(1 0 1)", "termination": "BaSn, with Ba at 0.31 Å beneath it as cut"}, "method": {"name": "r²SCAN on a slab, with HSE06 for the band edges that are marked so", "program": "dft", "known_error": "In our tests on ten faces, ionisation energies were on average 0.4 eV off in HSE06 and 0.8 in r²SCAN, and up to 1.1 and 1.7 too low (MgO), and seven faces' affinities 0.3 and 0.4 eV off on average, and up to 0.9 and 1.2; the surface energy is untested."}, "notes": ["The band edges are the crystal's own, and leave out the face's states in the gap.", "The cut breaks 10.2 Ba–Sn (3.49 to 3.79 Å) bonds per nm², besides 10.2 Ba–Ba (4.18 to 4.67 Å) contacts, for the two new faces together.", "The slab is bare and stoichiometric. A learned potential (PET-OMat) chose its cut and starting positions, from which r²SCAN relaxed it, with its middle held. A reconstruction may have been missed.", "The values leave out spin–orbit coupling."], "caution": "The crystal's structure or ground state is in some doubt; see the notes after the results.", "structure": {"cell": {"a": 8.816, "b": 5.672, "c": 10.656}, "sites": [["Ba", "4c", 0.0202, 0.25, 0.178], ["Ba", "4c", 0.1533, 0.25, 0.5795], ["Sn", "4c", 0.2491, 0.25, 0.8975]], "relaxed_in": "r²SCAN", "starting_structure": "a calculated one from the Materials Project", "slab": {"atoms": 36, "thickness_A": 20.4, "surface_cell": {"a": 5.67, "b": 13.83, "gamma": 90.0}}}, "values": {"surface_energy_J_per_m2": 0.57, "ionisation_energy_eV": 2.56, "electron_affinity_eV": 2.31, "ionisation_energy_hse06_eV": 2.66, "electron_affinity_hse06_eV": 2.29, "gap_at_face_eV": 0.14, "filled_surface_states_above_valence_top_eV": 0.11, "tensile_surface_stress_averaged_over_directions_N_per_m": 0.1, "outer_atoms_move_out_from_slab_middle_A": {"Ba": 0.17, "Sn": -0.35}}, "ground_state": {"method": "r²SCAN", "program": "dft", "energy_above_hull_meV_per_atom": 0, "magnetic_order": "none"}, "notes_on_the_results": {"notes": ["The remaining notes are on the crystal's structure and ground state.", "In r²SCAN, a gap as narrow as this crystal's is often half the real one, or less."]}, "run_times": {"this_property": ["The learned potential PET-OMat, first guess at the structure, which DFT may not use (12 atoms): 13 s on 4 vCPUs (AMD EPYC).", "The learned potential PET-OMat, screening and relaxations of candidate slabs, 3 runs (at most 128 atoms): from 41 s (1 face) to 3.0 min (13 faces) on 16 vCPUs, summing to 4.4 min.", "r²SCAN relaxation in a fixed cell, 8 runs (cell with vacuum): from 19 s (12 atoms, 12 k-points, 5 steps) to 47 s (36 atoms, 12 k-points, 5 steps) on 16 vCPUs (AMD EPYC), summing to 4.6 min.", "r²SCAN single point, 8 runs: from 15 s (12 atoms, 60 k-points) to 37 s (12 atoms, 20 k-points, cell with vacuum) on 4 vCPUs (AMD EPYC), summing to 3.4 min.", "r²SCAN single point, 7 runs (cell with vacuum): from 16 s (24 atoms, 15 k-points) to 33 s (24 atoms, 20 k-points) on 16 vCPUs (AMD EPYC), summing to 2.5 min.", "r²SCAN single point with band energies, 4 runs (cell with vacuum): from 46 s (36 atoms, 15 k-points, bands at 18 k-points) to 64 s (24 atoms, 20 k-points, bands at 22 k-points) on 16 vCPUs (AMD EPYC), summing to 3.6 min.", "r²SCAN single point with band energies, 2 runs (12 atoms, bands at 1 k-point): 13 s (45 k-points) and 18 s (54 k-points) on 4 vCPUs (AMD EPYC).", "HSE06 single point with band energies, 2 runs (12 atoms, 45 k-points): 28 s (bands at 3 k-points) and 34 s (bands at 7 k-points) on 32 vCPUs (AMD EPYC).", "HSE06 single point, 4 runs (6 k-points, cell with vacuum): from 28 s (12 atoms) to 79 s (24 atoms) on 16 vCPUs (AMD EPYC), summing to 4.2 min.", "Together these used 6.0 vCPU-hours.", "These runs were for 4 cuts of its faces together."]}}